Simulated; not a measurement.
{"formula": "CdO", "space_group": "Fm-3m", "property": "the electronic and static permittivities, Born charges and optical vibrations at Γ", "method": {"name": "the dielectric response, starting from the crystal as relaxed in HSEsol", "program": "our DFT code", "run_in": "HSEsol", "as_run": ["Our DFT code calculated the response to a field and the vibrations at Γ by perturbation theory in HSEsol, for the relaxed crystal."], "by_quantity": ["birefringence: HSEsol, of the electrons alone, at long wavelengths; in size", "refractive index: HSEsol, of the electrons alone, at long wavelengths"], "in_general": "Perturbation theory gives the electronic permittivity and, except in most magnets, the Born charges. Where it can't take the ground state's functional, another stands in. Harmonic vibrations give the ions' part. Against measurements, r²SCAN's electronic permittivity was typically 5% off (HSE06's 2%), at worst 31% high or 66% low, and the top frequency 3%. Across 120 crystals, r²SCAN's static permittivity was typically 4% off below 20, and 21% above. Our DFT code gives the electrons' response and force constants. A repeat uses VASP. Our own scripts take slopes where runs give only forces or Berry phases, impose symmetry and sum rules, find the modes, and apply Gonze and Lee's formulas."}, "notes": ["Our DFT code calculated the response to a field and the vibrations at Γ by perturbation theory in HSEsol, for the relaxed crystal."], "structure": {"cell": {"a": 4.656}, "sites": [["Cd", "4a", 0, 0, 0], ["O", "4b", 0.5, 0.5, 0.5]], "relaxed_in": "HSEsol", "starting_structure": "a measured one from the Crystallography Open Database"}, "values": {"electronic_permittivity": 5.21, "static_permittivity": 17.1, "refractive_index": 2.282, "birefringence": 0, "lowest_optical_vibration_at_Γ_in_cm⁻¹": 267, "highest_vibration_at_Γ_without_the_longitudinal_shift_in_cm⁻¹": 267, "highest_vibration_at_Γ_with_the_longitudinal_shift_in_cm⁻¹": 484}, "notes_on_the_results": {"notes": ["Electronic permittivity ε∞, with the ions held: 5.21. Well below the gap and above the vibrations, the mean gives a refractive index of 2.282.", "Born charges in e, as means over directions: Cd +2.47, O −2.47.", "Static permittivity, with the ions free and the cell held: 17.1. The ions' part comes from the vibration at 267 cm⁻¹, whose kinetic energy is 88% O and 12% Cd.", "Optical vibrations at Γ, without the longitudinal shift, in cm⁻¹: 267* (×3). Those marked * are infrared-active. With the field that a long polar wave brings, the highest frequency in any direction is 484 cm⁻¹."]}, "run_times": {"this_calculation": ["Our DFT code, HSEsol DFPT Γ-point phonons with their ground state (2 atoms, 8×8×8 k-mesh): 90 s on 16 vCPUs (Intel Xeon).", "Our DFT code, HSEsol single point (2 atoms, 6×6×6 k-mesh): 10 s on 16 vCPUs (Intel Xeon).", "Our DFT code, HSEsol DFPT permittivity and Born charges with their ground state (2 atoms, 6×6×6 k-mesh, 6×6×6 k-mesh for the field's response in a reduced basis, 4×4×4 k-mesh for the exact exchange in that response): 17 s on 16 vCPUs (Intel Xeon).", "Together these used 31 vCPU-minutes."]}}